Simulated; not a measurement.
{"formula": "Na2AgPaSe4", "space_group": "P2/m", "property": "orbital make-up of the electronic states", "method": {"name": "r²SCAN+rVV10, with Löwdin's projections of the states", "program": "our DFT code", "known_error": "In our tests on 61 crystals, our DFT code and VASP agreed within 0.05 eV on a centre and 1 point on a share nine times in ten, but another choice of orbitals often changes a share by 10 to 60% of itself, and typically moves a centre by 0.1 eV, or by 0.3 for an early metal's d and 0.7 for a metal's p."}, "notes": ["Our DFT code projects the states on free atoms' orbitals, made orthogonal by Löwdin's method, and our own script averages over energy, so counts and shares are approximate.", "A shell's centre is the mean energy of the middle 80% of its filled states, over all its element's atoms, and its marks are the means around their 10% and 90% points. Its count includes its share of the bonds, so a formally empty shell has one too.", "Energies are from the valence-band top, and states are counted down to −12 eV, or −17 for Pa 6d and Se 4p. A shell may have gaps between its marks, so its centre is a mean and needn't be a level. Weight in a distant band can pull a mark far out, and the centre too.", "In reality the 5f states of Pa are much changed by spin–orbit coupling and by correlation, which are left out, so their figures are only a rough guide.", "The shares of the highest filled and the lowest empty state are means over any states that are degenerate with them. Those within 0.3 eV can differ, since a flatter band nearby can outweigh that state.", "The rest of the states lies in shells that aren't named, such as most elements' outer s, or in no orbital, as between the atoms. Most metals' empty p shells aren't projected on, so their neighbours' counts and shares take in part of that weight.", "The d shell of Pa is wide enough to take in part of the neighbours' states, so its weight in the filled states can be too high.", "These states are calculated without spin–orbit coupling, which would split Se 4p.", "The remaining notes are on the crystal's structure and ground state.", "Few compounds of Pa have been made, so a missing competing phase is likelier than usual.", "r²SCAN+rVV10 puts Cu's and Ag's filled d levels too high, so such a compound's gap is typically 0.6 to 1.1 eV too narrow, and can close.", "With spin–orbit coupling a gap in r²SCAN+rVV10 is usually too narrow, so it needn't be nearer the real one than the gap without."], "structure": {"cell": {"a": 6.777, "b": 4.189, "c": 7.265, "beta": 108.7}, "sites": [["Na", "1a", 0, 0, 0], ["Na", "1e", 0.5, 0.5, 0], ["Ag", "1f", 0, 0.5, 0.5], ["Pa", "1g", 0.5, 0, 0.5], ["Se", "2m", 0.2571, 0, 0.7314], ["Se", "2n", 0.2635, 0.5, 0.2682]], "relaxed_in": "r²SCAN+rVV10", "starting_structure": "a calculated one from the Alexandria database"}, "values": {"filled_shells": {"Ag 4d": {"electrons_per_atom": 9.9, "centre_eV": -3.35, "lower_mark_eV": -4.1, "upper_mark_eV": -1.6}, "Pa 6d": {"electrons_per_atom": 2.7, "centre_eV": null, "lower_mark_eV": null, "upper_mark_eV": -1.9}, "Pa 5f": {"electrons_per_atom": 1.7, "centre_eV": -1.74, "lower_mark_eV": -3.2, "upper_mark_eV": -0.6}, "Se 4p": {"electrons_per_atom": 4.7, "centre_eV": -2.6, "lower_mark_eV": -4.2, "upper_mark_eV": -0.8}}, "shares_within_0.3_eV_of_the_valence_band_top_percent": {"Se 4p": 71, "Ag 4d": 19, "Pa 5f": 5, "Pa 6d": 2, "the rest": 2}, "shares_within_0.3_eV_of_the_conduction_band_bottom_percent": {"Pa 5f": 94, "Pa 6d": 3, "Se 4p": 2, "the rest": 1}, "shares_of_the_highest_filled_state_percent": {"Se 4p": 76, "Ag 4d": 20, "Pa 6d": 1, "the rest": 2}, "shares_of_the_lowest_empty_state_percent": {"Pa 5f": 97, "Se 4p": 1, "the rest": 3}}, "ground_state": {"method": "r²SCAN+rVV10", "program": "our DFT code", "energy_above_hull_meV_per_atom": 37, "magnetic_order": "none"}, "notes_on_the_results": {"notes": ["Part of Pa 6d lies far down, among the s bands, which pull its lower mark down to −12.8 eV, and can pull its centre too, which comes out at −4.63 eV, so neither is given as a value."]}, "run_times": {"this_property": ["Our DFT code, r²SCAN+rVV10 single point with density of states (8 atoms, 175 k-points, 936-point k-mesh for the density of states): 50 s on 16 vCPUs (Intel Xeon)."]}}